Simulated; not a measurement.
{"material": "amorphous Ti₁O₁.₇₁N₀.₁₉ on GaN", "family": "amorphous insulators on GaN and silicon carbide", "design": {"channel": "GaN", "host": "Ti", "guest": null, "share": 0.3, "nitrogen": 0.1}, "what": "one cell of amorphous Ti₁O₁.₇₁N₀.₁₉", "formula": "Ti36N6O63", "method": "Quenched from the melt with the learned potential PET-MAD, which also gave the vibrations, and relaxed with its cell in r²SCAN (our DFT code). The gap with vibrations is from one snapshot, so its difference from the gap at rest is noisy. A gap is at Γ. It passes over one filled level for every 20 anions, and up to as many empty ones that are spread over fewer than ten atoms. The number of empty levels that are passed over is 1 in r²SCAN, 1 in HSE06, and in dielectric-dependent PBE0 1 at rest and 0 in the snapshot. So those four gaps may not all end on the same level. With no empty level passed over in each, and the same filled ones, the gaps would be 2.82, 3.89, 4.05 and 3.90 eV. Our DFT code is version 0.2.0, and VASP is version 6.6.1, in our patched build r10. PET-MAD gives forces in two ways, as the gradient of its energy and by a quicker direct prediction, which needn't agree with it. This cell was quenched with the gradient, and the glasses in the method's own check against measurements with the direct forces. The optical permittivity is from r²SCAN in VASP.", "check_against_measurements": {"summary": "Barriers for holes were compared with 18 photoemission values from three groups, mostly of simple oxides on GaN. A change of insulator within one group's values was 0.63 eV off, against 1.03 eV for predicting no change, but among the metal oxides alone it was hardly better than predicting no change. Barriers for electrons failed the same check (1.6 eV off, no better than no change), and oxynitrides, the interface's own dipole and the other properties are unchecked.", "properties": {"barrier for holes": {"bar": "missed, with an error in a change of 0.63 eV, where 0.5 was allowed and predicting no change gives 1.03", "least_change_taken_as_resolved": "0.65 eV"}}, "failed": {"barrier for electrons": "an error in a change of 1.63 eV, against a bar of 0.50 and 1.60 for predicting no change"}}, "known_limit": "Against 12 measured cases on GaN and SiC, ten of this method's conduction edges were within about 0.8 eV, as often high as low. MgO's was about 3 eV too low, and that of an oxide of Al and Ti 1.5 eV too high. So a change in the barrier for electrons between insulators was no better than predicting none.", "caveats": ["By our own rule, a cell is partly crystallised if its cations' strongest Bragg peak is over half a perfect crystal's. Glassy ones have 0.15 to 0.4 of it, and some lie between.", "The hybrid's gaps of these glasses can miss those of real films by about 2 eV either way. Silica's is 9.9 eV against a measured 8.9 (Afanas'ev and Stesmans, 2000), and MgO's barriers on GaN are 2.3 eV for holes and 0.1 for electrons, against a measured 1.2 and 2.8 (Supardan and colleagues, 2019)."], "quench_ps": 13.8, "partly_crystallised": false, "density_g_cm3": 3.536, "optical_permittivity_zz": 5.485, "gap_ev": {"r2scan": 2.932, "hse06": 3.969, "dielectric_dependent_pbe0": 4.135, "dielectric_dependent_pbe0_with_vibrations": 3.897}, "cations": {"Ti": {"anions_around": 5.306, "median_bond_angstrom": 1.913}}, "largest_force_left_ev_angstrom": 0.036, "structure_from_learned_potential": {"lattice_angstrom": [[11.0, 0.0, 0.0], [0.0, 11.0, 0.0], [0.0, 0.0, 11.0]], "sites_fractional": [["O", 0.6134, 0.562, 0.2547], ["Ti", 0.0333, 0.6884, 0.8447], ["Ti", 0.6307, 0.51, 0.7333], ["O", 0.2485, 0.6809, 0.1124], ["Ti", 0.3659, 0.6376, 0.8472], ["O", 0.4853, 0.9448, 0.4542], ["N", 0.424, 0.4439, 0.1871], ["Ti", 0.8341, 0.1134, 0.4982], ["O", 0.2025, 0.8712, 0.5886], ["O", 0.7636, 0.2223, 0.9144], ["Ti", 0.2419, 0.1272, 0.9684], ["O", 0.2162, 0.1529, 0.2648], ["O", 0.6074, 0.8364, 0.1401], ["Ti", 0.084, 0.4241, 0.6704], ["O", 0.9247, 0.3798, 0.9052], ["O", 0.8355, 0.964, 0.124], ["O", 0.4104, 0.7457, 0.2762], ["O", 0.551, 0.3334, 0.0222], ["O", 0.0101, 0.0078, 0.3123], ["Ti", 0.9607, 0.9638, 0.0156], ["O", 0.6794, 0.7721, 0.3728], ["O", 0.3951, 0.9526, 0.6808], ["Ti", 0.5122, 0.4453, 0.3311], ["O", 0.9754, 0.0462, 0.5655], ["O", 0.2741, 0.6602, 0.4584], ["O", 0.9846, 0.5437, 0.06], ["O", 0.9637, 0.8044, 0.7296], ["Ti", 0.617, 0.2279, 0.6407], ["O", 0.6816, 0.4793, 0.8846], ["O", 0.4649, 0.2512, 0.5814], ["O", 0.4825, 0.5965, 0.0004], ["Ti", 0.0137, 0.6856, 0.1557], ["Ti", 0.6057, 0.2024, 0.9401], ["Ti", 0.3354, 0.3108, 0.5056], ["O", 0.2364, 0.3529, 0.6339], ["O", 0.2073, 0.7462, 0.8812], ["O", 0.1131, 0.0164, 0.0708], ["O", 0.7235, 0.6323, 0.6771], ["Ti", 0.6738, 0.0152, 0.1438], ["O", 0.8692, 0.6443, 0.869], ["Ti", 0.3039, 0.524, 0.0817], ["O", 0.2878, 0.1802, 0.8149], ["O", 0.5196, 0.7188, 0.5428], ["O", 0.7959, 0.1736, 0.6714], ["N", 0.8726, 0.7341, 0.2297], ["O", 0.4373, 0.264, 0.3432], ["Ti", 0.5797, 0.7559, 0.9868], ["Ti", 0.8894, 0.1975, 0.8121], ["O", 0.4276, 0.4703, 0.4801], ["Ti", 0.3934, 0.6255, 0.5688], ["Ti", 0.0821, 0.4618, 0.3624], ["Ti", 0.277, 0.8808, 0.7614], ["O", 0.2628, 0.1329, 0.5399], ["O", 0.3174, 0.9345, 0.1436], ["Ti", 0.9076, 0.8812, 0.3381], ["Ti", 0.7031, 0.7049, 0.2211], ["O", 0.0403, 0.4748, 0.5203], ["Ti", 0.5889, 0.4835, 0.081], ["O", 0.1405, 0.0094, 0.7363], ["O", 0.6968, 0.6395, 0.0544], ["Ti", 0.5921, 0.1857, 0.3365], ["Ti", 0.0363, 0.9016, 0.6052], ["O", 0.7851, 0.9741, 0.4053], ["N", 0.0224, 0.802, 0.0055], ["O", 0.6651, 0.3839, 0.6366], ["Ti", 0.422, 0.909, 0.272], ["Ti", 0.3274, 0.9758, 0.5239], ["O", 0.7129, 0.1691, 0.2079], ["N", 0.084, 0.5531, 0.7684], ["Ti", 0.1818, 0.1655, 0.6957], ["O", 0.1086, 0.6108, 0.2931], ["O", 0.2838, 0.5114, 0.9198], ["Ti", 0.2015, 0.8412, 0.0341], ["Ti", 0.8296, 0.3184, 0.2421], ["O", 0.442, 0.7842, 0.8927], ["Ti", 0.1634, 0.0019, 0.251], ["Ti", 0.8349, 0.5045, 0.9688], ["Ti", 0.7848, 0.7649, 0.7493], ["O", 0.5389, 0.0408, 0.2532], ["O", 0.7608, 0.4248, 0.1099], ["O", 0.3172, 0.7086, 0.6973], ["O", 0.2215, 0.3613, 0.3767], ["Ti", 0.6194, 0.848, 0.5027], ["O", 0.0338, 0.259, 0.7191], ["O", 0.6522, 0.3466, 0.33], ["Ti", 0.2962, 0.2939, 0.2135], ["O", 0.9794, 0.8182, 0.4716], ["N", 0.1869, 0.4046, 0.1362], ["O", 0.9457, 0.2616, 0.1384], ["O", 0.9334, 0.4335, 0.2995], ["Ti", 0.2454, 0.7328, 0.3121], ["O", 0.6521, 0.1441, 0.488], ["O", 0.1158, 0.822, 0.2172], ["O", 0.2726, 0.9582, 0.9182], ["O", 0.4663, 0.5477, 0.7311], ["O", 0.5562, 0.1862, 0.7869], ["O", 0.3403, 0.2021, 0.0713], ["O", 0.7223, 0.8703, 0.6315], ["Ti", 0.0432, 0.3543, 0.0441], ["O", 0.6021, 0.0467, 0.0056], ["O", 0.6889, 0.8084, 0.8764], ["O", 0.1108, 0.2325, 0.9603], ["O", 0.8665, 0.2268, 0.3945], ["O", 0.9271, 0.0492, 0.8759], ["N", 0.2711, 0.9122, 0.3665]]}, "structure_after_r2scan": {"lattice_angstrom": [[10.511, 0.036, 0.087], [0.036, 11.169, 0.024], [0.087, 0.024, 11.261]], "sites_fractional": [["O", 0.6234, 0.5843, 0.2987], ["Ti", 0.0414, 0.6952, 0.8398], ["Ti", 0.6402, 0.4971, 0.7327], ["O", 0.2211, 0.6853, 0.1006], ["Ti", 0.3638, 0.6276, 0.8521], ["O", 0.484, 0.9587, 0.472], ["N", 0.4347, 0.4479, 0.1662], ["Ti", 0.8688, 0.0828, 0.4613], ["O", 0.2126, 0.8947, 0.6421], ["O", 0.7933, 0.2273, 0.8646], ["Ti", 0.2362, 0.1304, 0.963], ["O", 0.1965, 0.1544, 0.2678], ["O", 0.5772, 0.846, 0.1196], ["Ti", 0.0914, 0.4473, 0.6533], ["O", 0.9294, 0.4098, 0.9276], ["O", 0.8131, 0.9587, 0.1286], ["O", 0.3679, 0.7341, 0.2994], ["O", 0.5347, 0.3146, 0.9535], ["O", 0.9872, 0.0117, 0.325], ["Ti", 0.9472, 0.9611, 0.0225], ["O", 0.607, 0.8254, 0.3299], ["O", 0.4187, 0.9725, 0.6912], ["Ti", 0.5266, 0.4544, 0.3159], ["O", 0.0009, 0.0148, 0.5516], ["O", 0.2608, 0.6539, 0.5016], ["O", 0.9695, 0.5519, 0.0888], ["O", 0.959, 0.806, 0.7301], ["Ti", 0.6515, 0.2107, 0.6135], ["O", 0.679, 0.4937, 0.8877], ["O", 0.5028, 0.2359, 0.5214], ["O", 0.4806, 0.6013, 0.9816], ["Ti", 0.0186, 0.6891, 0.1594], ["Ti", 0.6302, 0.1919, 0.8931], ["Ti", 0.3489, 0.3209, 0.4888], ["O", 0.2529, 0.3719, 0.625], ["O", 0.2116, 0.748, 0.88], ["O", 0.1058, 0.0113, 0.0802], ["O", 0.7272, 0.6244, 0.6822], ["Ti", 0.6508, 0.0194, 0.1423], ["O", 0.875, 0.6468, 0.8762], ["Ti", 0.2871, 0.5264, 0.0907], ["O", 0.3057, 0.1956, 0.8254], ["O", 0.534, 0.7177, 0.527], ["O", 0.8314, 0.1484, 0.6352], ["N", 0.8649, 0.7313, 0.2494], ["O", 0.4243, 0.273, 0.3259], ["Ti", 0.5829, 0.7544, 0.9863], ["Ti", 0.9256, 0.1608, 0.7735], ["O", 0.4382, 0.4713, 0.4681], ["Ti", 0.4109, 0.6231, 0.5762], ["Ti", 0.0733, 0.4596, 0.3566], ["Ti", 0.3325, 0.8734, 0.7827], ["O", 0.2718, 0.1502, 0.5575], ["O", 0.3054, 0.9236, 0.1652], ["Ti", 0.9345, 0.8512, 0.3478], ["Ti", 0.689, 0.7165, 0.2239], ["O", 0.0275, 0.4832, 0.5092], ["Ti", 0.5707, 0.4474, 0.0352], ["O", 0.0932, 0.0902, 0.749], ["O", 0.6983, 0.6518, 0.0687], ["Ti", 0.5763, 0.1762, 0.349], ["Ti", 0.0481, 0.8755, 0.6026], ["O", 0.7989, 0.9163, 0.4328], ["N", 0.0201, 0.8015, 0.0166], ["O", 0.684, 0.3665, 0.6467], ["Ti", 0.4158, 0.893, 0.2942], ["Ti", 0.3274, 0.9935, 0.5472], ["O", 0.7026, 0.159, 0.2249], ["N", 0.0989, 0.5766, 0.7477], ["Ti", 0.1968, 0.208, 0.7055], ["O", 0.1168, 0.6083, 0.2991], ["O", 0.2721, 0.5096, 0.9306], ["Ti", 0.1999, 0.8441, 0.0341], ["Ti", 0.8222, 0.3058, 0.2574], ["O", 0.4406, 0.7899, 0.8903], ["Ti", 0.1574, 0.0012, 0.2596], ["Ti", 0.831, 0.527, 0.9843], ["Ti", 0.7782, 0.7653, 0.7481], ["O", 0.5128, 0.0443, 0.2594], ["O", 0.7205, 0.4192, 0.1045], ["O", 0.3526, 0.7176, 0.7035], ["O", 0.2157, 0.3578, 0.3807], ["Ti", 0.6231, 0.8604, 0.4923], ["O", 0.0343, 0.3014, 0.7199], ["O", 0.6534, 0.3405, 0.3372], ["Ti", 0.2874, 0.2849, 0.2108], ["O", 0.0349, 0.7829, 0.4696], ["N", 0.1747, 0.4044, 0.1456], ["O", 0.9244, 0.2576, 0.1334], ["O", 0.9189, 0.4337, 0.2941], ["Ti", 0.213, 0.7391, 0.3721], ["O", 0.6851, 0.1134, 0.4681], ["O", 0.0938, 0.8253, 0.2489], ["O", 0.2663, 0.9628, 0.9157], ["O", 0.4672, 0.533, 0.7277], ["O", 0.5798, 0.1515, 0.7451], ["O", 0.3297, 0.1948, 0.0764], ["O", 0.7086, 0.8603, 0.6373], ["Ti", 0.0295, 0.3487, 0.0462], ["O", 0.6103, 0.0687, 0.9987], ["O", 0.6951, 0.8151, 0.8801], ["O", 0.0955, 0.2265, 0.9587], ["O", 0.8908, 0.2215, 0.3852], ["O", 0.9108, 0.0243, 0.8823], ["N", 0.2608, 0.9243, 0.3935]]}, "run_times": ["r²SCAN and HSE06 on the channel's crystal in our DFT code (4 atoms): 11 s on 16 vCPUs (Intel Xeon).", "melt and quench of the insulator on the channel with PET-MAD, 10 runs (287 atoms): 618 to 3,534 s each on 16 vCPUs (AMD EPYC, Intel Xeon).", "r²SCAN relaxation of the stack in our DFT code, 10 runs (377 atoms): 411 to 953 s each on 16 vCPUs (AMD EPYC, Intel Xeon).", "melt, quench and vibrations of the glass with PET-MAD, on its energy's gradient, 6 runs (105 atoms): 2,239 to 2,509 s each on 4 vCPUs (AMD EPYC).", "r²SCAN relaxation of the glass in our DFT code, 6 runs (105 atoms): 143 to 423 s each on 16 vCPUs (AMD EPYC).", "levels of the glass in our DFT code, once with HSE06 and twice with dielectric-dependent PBE0, 6 runs (105 atoms): 266 to 446 s each on 16 vCPUs (AMD EPYC, Intel Xeon)."]}